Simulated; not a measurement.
{"formula": "CaVP2O7", "space_group": "P-1", "property": "lattice thermal conductivity", "of": {"temperature_K": 300}, "method": {"name": "the phonons' Boltzmann equation with three-phonon, four-phonon and isotope scattering but none by spins, and wave-like tunnelling between branches, on forces from r²SCAN+U", "program": "The DFT code, phono3py 4.13 and FourPhonon 1.3, with our own scripts for the force constants", "known_error": "In our test of r²SCAN near 300 K on 44 crystals that are bonded in three dimensions, it lay typically 13% above single crystals' measured values and 50% above polycrystals', and one in ten was off by a factor of 2. None of those was a metal or a magnet, or held hydrogen."}, "notes": ["The crystal is taken as perfectly ordered, and any mixing of its elements on one kind of site, as in a solid solution, would usually lower the conductivity, and greatly if their masses differ widely.", "The conductivity is a mean over directions, for the perfect lattice as it is at 0 K, whether or not that survives to this temperature.", "The force constants were fitted to the forces in 70 randomly displaced supercells, with Born charges found by perturbation theory with PBEsol+U, on the crystal as relaxed in that, with a U of 2.4 eV on V.", "The forces are those of the antiferromagnetic state that was calculated, at 0 K. Heat that the spins carry is left out, and so is their scattering of phonons. That scattering would lower the lattice's part, above all where the spins are disordered. In our test at 300 K, MnF₂, MnO and MnTe, and NiO and Fe₂O₃ with a U, came out at 0.7 to 1.4 times their measured conductivities, but Cr₂O₃ at 3.4 times.", "The strongest bonds set the cubic forces' share, which says little of a loosely held atom.", "The carriers' medians are weighted by the heat that each mode carries, and that of the free path needn't be the product of the other two. These medians follow whichever modes still carry the heat, so more scattering can raise them.", "Branches are counted from the lowest at each wavevector.", "The phonons' mesh has 343 wavevectors, and a listed mode's share of the heat is that of all its equivalent wavevectors together. The modes nearest Γ also stand for the longer waves that the mesh misses, so their shares, and those of the lowest frequencies, depend on the mesh. The four-phonon rates are sampled at random, so the lifetime and share of a mode that is scattered mostly that way can be far off.", "Tunnelling between branches is in the conductivity, and is left out of the shares of the heat and of the medians.", "An element's sites are numbered in the order in which the structure lists them.", "The heat capacity and the diffusivity too are the vibrations' alone.", "Wavevectors q are in the reciprocal axes of the conventional cell.", "The remaining notes are on the crystal's structure and ground state.", "In our tests on oxides, the gap in r²SCAN with a U missed measured ones by 0.5 eV on average, and was about as often too wide as too narrow.", "r²SCAN+U can choose the wrong magnetic order, or give one to a crystal that really has none."], "caution": "The crystal's structure or ground state is in some doubt; see the notes after the results.", "structure": {"cell": {"a": 6.606, "b": 6.59, "c": 6.493, "alpha": 82.97, "beta": 87.29, "gamma": 66.02}, "sites": [["Ca", "2i", 0.1896, 0.2636, 0.3715], ["V", "2i", 0.2224, 0.8988, 0.8509], ["P", "2i", 0.2585, 0.7646, 0.3572], ["P", "2i", 0.3215, 0.3631, 0.8725], ["O", "2i", 0.1388, 0.9457, 0.178], ["O", "2i", 0.1403, 0.6182, 0.4351], ["O", "2i", 0.1468, 0.6003, 0.8733], ["O", "2i", 0.2571, 0.2079, 0.7636], ["O", "2i", 0.3051, 0.8839, 0.5248], ["O", "2i", 0.4239, 0.2578, 0.086], ["O", "2i", 0.4844, 0.6002, 0.2684]], "relaxed_in": "r²SCAN+U (U = 1 eV on V)", "starting_structure": "a calculated one from the Materials Project"}, "values": {"conductivity_W_per_m_K": 3.0, "conductivity_by_axis_W_per_m_K": {"a": 2.4, "b": 3.5, "c": 2.9}, "principal_conductivities_W_per_m_K": [2.2, 3.0, 3.6], "isotopically_pure_conductivity_W_per_m_K": 3.0, "conductivity_in_100_nm_grains_W_per_m_K": 2.5, "conductivity_by_axis_within_one_100_nm_grain_W_per_m_K": {"a": 2.2, "b": 3.0, "c": 2.4}, "frequency_below_which_heat_is_carried_in_100_nm_grains_cm-1": {"50%": 101, "90%": 264}, "percent_of_heat_by_the_lowest_three_branches_in_100_nm_grains": 50, "lattice_thermal_diffusivity_mm2_per_s": 1.3, "isochoric_heat_capacity_MJ_per_m3_K": 2.34, "heat_carriers": {"median_free_path_nm": 9.3, "median_speed_km_per_s": 3.1, "median_lifetime_ps": 2.8, "percent_of_heat_capacity_that_carries_half_the_heat": 1.1}, "frequency_below_which_heat_is_carried_cm-1": {"50%": 74, "90%": 244}, "percent_of_heat_by_frequency_cm-1": {"0 to 50": 25, "50 to 100": 33, "100 to 150": 16, "150 to 200": 10, "200 to 250": 7, "250 to 300": 4, "300 to 350": 1, "over 350": 4}, "percent_of_heat_by_branch": {"1": 24, "2": 20, "3": 15, "4": 4, "5": 4, "6": 3, "7 to 66": 31}, "modes_that_carry_the_most_heat": [{"branch": 1, "at": "q = (0, 1/7, 0)", "equivalent_wavevectors": 2, "frequency_cm-1": 26, "speed_km_per_s": 3.2, "lifetime_ps": 57, "percent_of_heat": 4.0}, {"branch": 1, "at": "q = (0, 0, 1/7)", "equivalent_wavevectors": 2, "frequency_cm-1": 25, "speed_km_per_s": 3.4, "lifetime_ps": 42, "percent_of_heat": 3.3}, {"branch": 3, "at": "q = (0, 1/7, 0)", "equivalent_wavevectors": 2, "frequency_cm-1": 60, "speed_km_per_s": 7.5, "lifetime_ps": 8.2, "percent_of_heat": 3.1}, {"branch": 3, "at": "q = (1/7, 0, 0)", "equivalent_wavevectors": 2, "frequency_cm-1": 44, "speed_km_per_s": 5.3, "lifetime_ps": 9.1, "percent_of_heat": 1.8}, {"branch": 2, "at": "q = (1/7, 1/7, 0)", "equivalent_wavevectors": 2, "frequency_cm-1": 36, "speed_km_per_s": 4.8, "lifetime_ps": 10, "percent_of_heat": 1.7}, {"branch": 2, "at": "q = (1/7, 0, −1/7)", "equivalent_wavevectors": 2, "frequency_cm-1": 37, "speed_km_per_s": 3.5, "lifetime_ps": 22, "percent_of_heat": 1.6}, {"branch": 3, "at": "q = (0, 0, 1/7)", "equivalent_wavevectors": 2, "frequency_cm-1": 54, "speed_km_per_s": 6.8, "lifetime_ps": 4.8, "percent_of_heat": 1.5}, {"branch": 3, "at": "q = (1/7, 1/7, 0)", "equivalent_wavevectors": 2, "frequency_cm-1": 60, "speed_km_per_s": 7.1, "lifetime_ps": 3.8, "percent_of_heat": 1.4}], "heat_capacity_weighted_anharmonic_linewidth_percent_of_frequency": 2.4, "cubic_forces_at_classical_thermal_displacements_percent_of_harmonic": 13, "four_phonon_percent_of_heat_carrying_phonons_scattering": 15, "tunnelling_percent_of_conductivity": 17}, "ground_state": {"method": "r²SCAN+U", "program": "dft", "energy_above_hull_meV_per_atom": 0, "magnetic_order": "antiferromagnetic"}, "notes_on_the_results": {"notes": ["The direction of the lowest principal value lies 26° from a.", "The conductivity would be 18% higher without four-phonon scattering, and unchanged in the relaxation-time approximation.", "Our own correction for the longest sound waves, which phono3py's mesh samples poorly, gives 12% of the conductivity.", "The grains' walls are taken to scatter every phonon. The conductivity in grains includes 0.50 W/(m K) of tunnelling, which was calculated again with the walls' scattering added to the modes' widths. The values by axis within one grain include tunnelling.", "Tunnelling isn't calculated again for the mean values without four-phonon scattering and with one isotope of each element, but is held at 0.50 W/(m K).", "By the fitted force constants, the lowest optical mode at Γ is 88 cm⁻¹, with 60% of its kinetic energy on Ca and 30% on O (13% on O5); and the lowest mode of the waves that double the cell, at q = (1/2, 1/2, 0), is 57 cm⁻¹, with 44% of its kinetic energy on O (16% on O5), 24% on Ca, 16% on P (12% on P1) and 16% on V. A mode can be low because its atoms are heavy, so these shares needn't show which atom is held most loosely.", "A separate calculation of its harmonic spectrum, by frozen waves, found no imaginary mode at its own wavevectors.", "The remaining notes are on the crystal's structure and ground state.", "The crystal's relaxation moved far from the starting structure."]}, "run_times": {"this_property": ["Drawing of randomly displaced supercells: 6 s on 4 vCPUs (Intel Xeon).", "r²SCAN+U single point, 74 runs (spin-polarised): from 18 s (132 atoms, 2 k-points) to 2.2 min (220 atoms, 2 k-points) on 16 vCPUs, summing to 60 min.", "PBEsol+U single point, 2 runs (44 atoms, spin-polarised): 10 s (18 k-points) and 27 s (90 k-points) on 16 vCPUs (AMD EPYC).", "PBEsol+U relaxation (44 atoms, 18 k-points, spin-polarised, 7 steps): 20 s on 16 vCPUs (AMD EPYC).", "PBEsol+U single point with band energies, 2 runs (44 atoms, 90 k-points, spin-polarised): 51 s (bands at 52 k-points) and 75 s (bands at 87 k-points) on 16 vCPUs (AMD EPYC).", "PBEsol+U DFPT permittivity and Born charges with their ground state (44 atoms, 32 k-points, further k-points of its own for the field's response, spin-polarised): 1.9 min on 16 vCPUs (AMD EPYC).", "phono3py and FourPhonon, phonon Boltzmann transport with three-phonon scattering and randomly sampled four-phonon processes, after a fit of force constants to given forces (22 atoms, 343 three-phonon q-points): 21 min on 16 vCPUs (Intel Xeon).", "Together these used 23 vCPU-hours."]}}